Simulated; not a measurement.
{"formula": "AgMnO3", "space_group": "Cmmm", "property": "magnetic ground state among collinear orders", "method": {"name": "r²SCAN+U (U = 1.7 eV on Mn)", "program": "dft", "known_error": "On oxides and halides with a U in our tests, it told rightly whether a magnet has a net moment or is an antiferromagnet in 158 of 184, missed measured ordered moments by 0.3 μB on average, and gave an order to 10 of 11 that really have none. Its competing phases and elements may have used any of our builds. Put on one zero, their energies agreed within 0.13 meV per atom in nine of ten, but about one magnetic run in fifty ended in another state."}, "notes": ["The moments are spins alone, and a site's is that within a sphere whose radius is about 0.4 of its atom's shortest bond.", "A label such as Ag1 counts that element's sites, in the structure's order.", "Moments that are too large can reverse the polarisation's sign, as they do in iron."], "caution": "Some of these results are doubtful; see the notes after them.", "structure": {"cell": {"a": 7.229, "b": 10.354, "c": 2.902}, "sites": [["Ag", "2a", 0, 0, 0], ["Ag", "2b", 0.5, 0, 0], ["Mn", "4f", 0.25, 0.25, 0.5], ["O", "4j", 0, 0.1798, 0.5], ["O", "8p", 0.2047, 0.3637, 0]], "relaxed_in": "r²SCAN+U (U = 1.7 eV on Mn)", "starting_structure": "a calculated one from the Alexandria database"}, "values": {"magnetic_order": "ferrimagnetic", "kind_of_order_is_decided_in_this_method": true, "net_moment_μB_per_formula_unit": 2.27, "magnetisation_T": 0.49, "site_moments_μB": {"Ag1": -0.3, "Ag2": -0.26, "Mn": 2.69, "O1": -0.31, "O2": -0.12}, "spin_polarisation_at_fermi_level_percent": -22, "list_of_orders": [{"order": "parallel spins on Mn with Ag1 and Ag2 opposed", "energy_meV_per_magnetic_atom": 0}, {"order": "spins opposed in none of the Mn–Mn pairs at 2.90 Å, none at 3.61 Å and all at 5.18 Å", "energy_meV_per_magnetic_atom": 94}, {"order": "spins opposed in all of the Mn–Mn pairs at 2.90 Å, none at 3.61 Å and none at 5.18 Å", "energy_meV_per_magnetic_atom": 108}, {"order": "spins opposed in none of the Mn–Mn pairs at 2.90 Å, all at 3.61 Å and all at 5.18 Å", "energy_meV_per_magnetic_atom": 109}]}, "ground_state": {"method": "r²SCAN+U", "program": "dft", "energy_above_hull_meV_per_atom": 44}, "notes_on_the_results": {"notes": ["By their coarse meshes of k-points, the list's energies can be several meV off.", "The polarisation is averaged over about 0.1 eV, and is negative since it favours the minority spin.", "In a separate calculation of its elastic constants at 0 K, a strain lowered the structure's energy, so it came out mechanically unstable. These values are for it undistorted.", "This is the lowest state found from 22 collinear starts. The list's distances and energies, per Mn, are from rougher runs with fewer k-points, on the structure relaxed from parallel spins. With the two compared states relaxed and with the full k-points, the best other state whose large spins aren't parallel (spins opposed in none of the pairs at 2.90 Å, all at 3.61 Å and none at 5.18 Å) lies 13.6 meV per Mn higher. The list leaves out further states, from +121 up.", "The best other state has relaxed into a structure that differs from the ground state's by a strain of up to 2.0% and shifts of up to 0.31 Å. A start with parallel spins that is relaxed from there reaches no clearly lower form.", "The electrons with a U may settle in several states, and this is the lowest that a search found in this cell.", "The crystal comes out as a metal with its U, which suits insulators: a U favours moments, and an order of charges or orbitals that would open a gap can be missed."]}}